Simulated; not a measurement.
{"formula": "Li6Zr2O7", "space_group": "C2/c", "property": "band gap under pressure", "method": {"name": "r²SCAN, from cells of slightly less and more volume with the shape and atoms relaxed, at 0 K", "program": "dft", "known_error": "In our tests of r²SCAN on nine mostly stiff crystals without moments, the gap's dE/d ln V was on average 1.0 eV from the measured one and its dE/dP 7 meV per GPa, though a soft crystal's error per GPa can be many times that."}, "notes": ["The remaining notes are on the crystal's structure and ground state.", "The gap in r²SCAN is typically 20 to 30% too narrow, by our tests."], "caution": "Some of these results are doubtful; see the notes after them.", "values": {"gap_slope_with_pressure_meV_per_GPa": 0.2, "gap_slope_with_log_volume_eV": -0.02, "least_direct_gap_slope_with_log_volume_eV": 0.16, "hydrostatic_bulk_modulus_GPa": 117}, "structure": {"cell": {"a": 10.418, "b": 5.979, "c": 10.198, "beta": 100.21}, "sites": [["Li", "8f", 0.0599, 0.1441, 0.0841], ["Li", "8f", 0.0671, 0.3995, 0.6015], ["Li", "8f", 0.2064, 0.1286, 0.8956], ["Zr", "8f", 0.1834, 0.3791, 0.3645], ["O", "4e", 0, 0.3428, 0.25], ["O", "8f", 0.1214, 0.3772, 0.9785], ["O", "8f", 0.1326, 0.1311, 0.5023], ["O", "8f", 0.2543, 0.1131, 0.2574]], "relaxed_in": "r²SCAN", "starting_structure": "a measured one from the Crystallography Open Database"}, "ground_state": {"method": "r²SCAN", "program": "dft", "energy_above_hull_meV_per_atom": 0, "band_gap_eV": 4.63, "magnetic_order": "none"}, "notes_on_the_results": {"notes": ["With 2% less and more volume (steps of 0.02 in ln V), and the shape and atoms relaxed, the pressure changes by +2.43 and −2.27 GPa, which is a bulk modulus of 117 GPa. Each 1% of volume changes a by 0.32%, b by 0.33% and c by 0.35%, and the angles too.", "The r²SCAN gap changes by 0 meV when squeezed and by −1 meV when stretched, so dE/d ln V is −0.02 eV and dE/dP is 0.2 meV per GPa.", "The least direct gap changes by −6 meV when squeezed and by +1 meV when stretched, so its dE/d ln V is 0.16 eV and its dE/dP is −1.3 meV per GPa. The two sides differ, so that slope is rough.", "A slope of under 1 eV in the volume is within the method's error, so even its sign is unsure."]}, "run_times": {"this_property": ["r²SCAN relaxation in a fixed cell, 7 runs (30 atoms, 147 k-points): from 15 s (1 step) to 35 s (6 steps) on 16 vCPUs (AMD EPYC), summing to 2.8 min.", "r²SCAN single point with band energies, 3 runs (30 atoms, 36 k-points, bands at 41 k-points): 8 to 12 s each on 16 vCPUs (AMD EPYC), summing to 28 s.", "Together these used 53 vCPU-minutes."]}}